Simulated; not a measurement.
{"formula": "La3IrGa3", "space_group": "C2/m", "property": "Mössbauer parameters", "of": {"nucleus": "193Ir"}, "method": {"name": "r²SCAN", "program": "dft", "known_error": "These runs use's own PAW data, which differ from the ground state's."}, "notes": ["Spin–orbit coupling is left out, which can move the gradients at and beside Ir. In our tests it moved some heavy elements' by next to nothing, and Bi's in Bi₂Se₃ by over half."], "values": {"sites": {"Ir": {"isomer_shift_mm_per_s": 1.07, "quadrupole_splitting_mm_per_s": 3.53, "Vzz_1e21_V_per_m2": 22.3, "asymmetry": 0.41, "Vzz_axis": "at 82° to its shortest bond (to Ga)"}}}, "structure": {"cell": {"a": 11.291, "b": 4.426, "c": 14.779, "beta": 107.49}, "sites": [["La", "4i", 0.0179, 0, 0.3863], ["La", "4i", 0.1114, 0, 0.9198], ["La", "4i", 0.2348, 0, 0.2384], ["Ir", "4i", 0.2616, 0, 0.6175], ["Ga", "4i", 0.3251, 0, 0.4634], ["Ga", "4i", 0.402, 0, 0.926], ["Ga", "4i", 0.4665, 0, 0.7663]], "relaxed_in": "r²SCAN", "starting_structure": "a calculated one from the Alexandria database"}, "ground_state": {"method": "r²SCAN", "program": "dft", "energy_above_hull_meV_per_atom": 55, "magnetic_order": "none"}, "notes_on_the_results": {"notes": ["The parameters are for atoms at rest. Velocities are for the γ ray of 73 keV. The splitting has the sign of eQVzz, for the ground level's tabulated quadrupole moment Q of +751 mb (Stone, IAEA, INDC(NDS)-0833, 2021).", "By Löwdin's projections in the DFT code, Ir's d orbitals hold 8.07 electrons, and dxy + dx²−y² − (dxz + dyz)/2 − dz² is −0.04, with z along the axis of Vzz. These counts move charge from anions to cations, so they compare only between sites with like neighbours, and to about 0.03 electron. A positive imbalance makes Vzz more positive, but uneven p orbitals, which aren't counted, often outweigh it.", "The isomer shift is against Ir metal, from the density at the nucleus by a straight line that is fitted to the measured shifts of 7 sites. So few sites make the known error itself unsure, and five of them are complex ions, which we calculated in salts of our own choice."]}, "run_times": {"this_property": ["r²SCAN single point with electric field gradients (14 atoms, 576 k-points): 90 s on 16 vCPUs (Intel Xeon).", "r²SCAN single point with electric field gradients on a coarser k-mesh as a check (14 atoms, 288 k-points): 3.0 min on 4 vCPUs (Intel Xeon).", "r²SCAN single point (14 atoms, 288 k-points): 22 s on 16 vCPUs (AMD EPYC).", "Together these used 42 vCPU-minutes."]}}